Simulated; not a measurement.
{"formula": "La3YSc4O12", "space_group": "Pm", "property": "orbital make-up of the electronic states", "method": {"name": "r²SCAN, with Löwdin's projections of the states", "program": "our DFT code", "known_error": "In our tests on 61 crystals, our DFT code and VASP agreed within 0.05 eV on a centre and 1 point on a share nine times in ten, but another choice of orbitals often changes a share by 10 to 60% of itself, and typically moves a centre by 0.1 eV, or by 0.3 for an early metal's d and 0.7 for a metal's p."}, "notes": ["Our DFT code projects the states on free atoms' orbitals, made orthogonal by Löwdin's method, and our own script averages over energy, so counts and shares are approximate.", "A shell's centre is the mean energy of the middle 80% of its filled states, over all its element's atoms, and its marks are the means around their 10% and 90% points. Its count includes its share of the bonds, so a formally empty shell has one too.", "What a shell has below the lowest energy that is counted, as in the 2s bands of N, O and F, is left out, so its count can be short.", "Energies are from the valence-band top, and states are counted down to −12 eV. A shell may have gaps between its marks, so its centre is a mean and needn't be a level. Weight in a distant band can pull a mark far out, and the centre too.", "The shares of the highest filled and the lowest empty state are means over any states that are degenerate with them. Those within 0.3 eV can differ, since a flatter band nearby can outweigh that state.", "The rest of the states lies in shells that aren't named, such as most elements' outer s, or in no orbital, as between the atoms. Most metals' empty p shells aren't projected on, so their neighbours' counts and shares take in part of that weight.", "The d shells of La, Y and Sc are wide enough to take in part of the neighbours' states, so their weight in the filled states can be too high.", "The f shell of La is empty in the free atom, so its count is mixed in from other states, and its weight in the filled states depends much on the projection.", "r²SCAN puts the empty f levels of La too low, so their share of the lowest empty states can be too high.", "The remaining notes are on the crystal's structure and ground state.", "The gap in r²SCAN is typically 20 to 30% too narrow, by our tests."], "values": {"filled_shells": {"La 5d": {"electrons_per_atom": 1.2, "centre_eV": -2.09, "lower_mark_eV": -3.1, "upper_mark_eV": -0.8}, "La 4f": {"electrons_per_atom": 0.2, "centre_eV": -1.19, "lower_mark_eV": -2.5, "upper_mark_eV": -0.3}, "Y 4d": {"electrons_per_atom": 1.1, "centre_eV": -2.08, "lower_mark_eV": -3.1, "upper_mark_eV": -0.8}, "Sc 3d": {"electrons_per_atom": 1.2, "centre_eV": -2.11, "lower_mark_eV": -3.0, "upper_mark_eV": -0.9}, "O 2p": {"electrons_per_atom": 4.9, "centre_eV": -1.53, "lower_mark_eV": -2.8, "upper_mark_eV": -0.3}}, "shares_within_0.3_eV_of_the_valence_band_top_percent": {"O 2p": 92, "La 5d": 2, "Sc 3d": 1, "La 4f": 1, "the rest": 3}, "shares_within_0.3_eV_of_the_conduction_band_bottom_percent": {"Sc 3d": 58, "La 4f": 26, "La 5d": 8, "O 2p": 4, "Y 4d": 2, "the rest": 1}, "shares_of_the_highest_filled_state_percent": {"O 2p": 96, "La 5d": 1, "the rest": 2}, "shares_of_the_lowest_empty_state_percent": {"Sc 3d": 65, "La 4f": 22, "La 5d": 8, "O 2p": 3, "Y 4d": 1, "the rest": 1}}, "structure": {"cell": {"a": 5.615, "b": 8.053, "c": 5.783, "beta": 90.09}, "sites": [["La", "1a", 0, 0, 0], ["La", "1a", 0.4758, 0, 0.4926], ["La", "1b", 0.4996, 0.5, 0.5888], ["Y", "1b", 0.9705, 0.5, 0.101], ["Sc", "2c", 0.4875, 0.2546, 0.0416], ["Sc", "2c", 0.9912, 0.2534, 0.5444], ["O", "1a", 0.5857, 0, 0.07], ["O", "1a", 0.8922, 0, 0.5778], ["O", "1b", 0.0897, 0.5, 0.4876], ["O", "1b", 0.3607, 0.5, 0.008], ["O", "2c", 0.1942, 0.1965, 0.2468], ["O", "2c", 0.2945, 0.2012, 0.7395], ["O", "2c", 0.6984, 0.308, 0.3333], ["O", "2c", 0.7962, 0.3144, 0.8484]], "relaxed_in": "r²SCAN", "starting_structure": "a calculated one from the Materials Project"}, "ground_state": {"method": "r²SCAN", "program": "our DFT code", "energy_above_hull_meV_per_atom": 13, "magnetic_order": "none"}, "run_times": {"this_property": ["Our DFT code, r²SCAN single point with density of states (20 atoms, 75 k-points, 700-point k-mesh for the density of states): 80 s on 16 vCPUs (AMD EPYC)."]}}